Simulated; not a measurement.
{"material": "amorphous Si₆₇La₂₈Al₅ oxynitride with 19% N", "nominal_atomic_percent": {"Al": 1.87, "La": 10.46, "N": 11.9, "O": 50.73, "Si": 25.04}, "how_its_cells_were_made": "The learned potential PET-MAD-S 1.6 cooled 6 melts of about 99 atoms (starting temperature 3800 to 4100 K) at 84 to 90 K/ps, with its pressure corrected to DFT's, to 45% of their starting temperature, and then to 300 K in a few ps. VASP, in r²SCAN+rVV10 without spin, then relaxed each glass's atoms and volume at 0 K. Springs kept the hot anions from pairing. So fast a quench leaves more disorder than a real glass has, and the composition may really crystallise or unmix.", "cell": "Number 3 of 6. One cell's values scatter about the glass's.", "atoms_in_the_cell": {"Al": 2, "La": 11, "N": 11, "O": 51, "Si": 24}, "structure": {"method": "A learned potential's quench, last relaxed in r²SCAN+rVV10 by our DFT code.", "cubic_cell_side_angstrom": 11.075, "positions_angstrom": {"Al": [[11.01, 3.46, 1.47], [5.37, 10.4, 10.91]], "La": [[6.97, 2.6, 5.78], [2.28, 5.31, 8.22], [10.52, 6.53, 10.67], [6.79, 4.98, 1.35], [8.37, 7.68, 5.06], [2.96, 5.14, 0.99], [8.19, 1.1, 9.73], [5.77, 1.34, 2.17], [0.6, 8.29, 2.6], [2.24, 1.67, 7.04], [7.17, 8.37, 9.11]], "N": [[6.27, 0.38, 4.64], [4.37, 6.51, 5.77], [0.97, 6.3, 6.27], [10.26, 1.81, 1.9], [4.47, 0.54, 6.74], [8.81, 10.2, 5.39], [10.57, 6.38, 3.89], [10.39, 4.83, 8.8], [2.58, 2.13, 4.54], [0.37, 3.77, 5.08], [11.07, 0.94, 5.87]], "O": [[5.27, 8.57, 10.66], [5.26, 10.07, 1.8], [1.28, 3.12, 8.58], [8.78, 9.93, 10.0], [7.79, 4.45, 7.82], [2.32, 8.35, 5.15], [9.77, 4.7, 1.68], [5.45, 5.42, 8.01], [3.35, 4.07, 6.64], [5.43, 4.05, 4.96], [1.74, 10.85, 8.13], [4.71, 7.85, 8.24], [9.48, 7.87, 8.71], [6.29, 3.67, 9.82], [3.68, 10.7, 3.98], [2.9, 4.8, 4.16], [4.94, 2.97, 0.7], [7.22, 9.01, 3.73], [5.84, 10.56, 9.06], [8.2, 0.37, 2.94], [4.92, 5.76, 1.7], [10.05, 2.29, 9.9], [2.71, 9.71, 1.69], [1.18, 0.52, 0.55], [7.98, 5.94, 3.22], [9.59, 7.25, 1.58], [10.48, 10.0, 1.72], [3.17, 1.17, 2.07], [9.51, 5.44, 6.16], [9.13, 2.37, 4.41], [4.04, 8.09, 3.35], [0.35, 9.21, 9.74], [4.85, 9.13, 5.61], [2.95, 9.17, 9.82], [1.77, 8.19, 7.79], [1.09, 0.16, 3.17], [6.84, 1.48, 7.77], [6.86, 7.35, 6.92], [4.59, 1.87, 9.06], [1.22, 6.83, 1.01], [1.37, 3.67, 2.49], [3.31, 6.61, 10.07], [0.01, 9.05, 5.91], [0.6, 4.04, 10.99], [7.28, 6.08, 9.96], [3.86, 0.22, 10.9], [9.96, 10.45, 7.82], [9.49, 2.98, 6.81], [6.64, 0.52, 0.24], [7.63, 2.81, 2.34], [3.53, 4.06, 9.94]], "Si": [[9.4, 4.5, 7.5], [4.05, 4.78, 5.35], [0.08, 0.35, 1.81], [5.36, 6.81, 7.14], [1.71, 9.46, 8.84], [10.25, 10.55, 6.16], [9.96, 9.39, 9.04], [0.02, 3.45, 9.54], [4.94, 10.77, 5.4], [3.89, 7.96, 4.99], [1.79, 3.55, 4.07], [2.7, 0.13, 0.87], [10.4, 2.42, 5.52], [10.97, 5.49, 5.29], [4.04, 9.53, 2.64], [4.75, 3.07, 10.17], [2.5, 0.87, 3.54], [6.73, 4.96, 8.93], [1.17, 7.95, 6.28], [8.86, 1.86, 2.84], [9.49, 6.0, 2.65], [5.39, 0.77, 8.13], [7.66, 10.5, 4.2], [4.03, 7.98, 9.77]]}}, "density": {"method": "The volume that VASP's r²SCAN+rVV10 gave after the learned potential's quench.", "known_error": "It was 4% from the measured density (root mean square) in 45 oxide glasses and dense films.", "g_per_cm3": 3.94}, "thermal_conductivity": {"method": "Calculated by the harmonic theory of Allen and Feldman, in r²SCAN+rVV10 without spin, by our plane-wave PAW DFT code. That relaxed the cell's atoms again at its volume, to 0.003 eV/Å, and found its force constants by perturbation theory, at 500 eV and Γ. They were interpolated to 4×4×4 wavevectors, with the long-ranged forces of the Born charges. A mode's diffusivity sums its couplings to the others by the heat flux, and we gave that sum's delta function a Gaussian's standard deviation of 1.4 meV, which is four spacings of the lower half of the modes. The modes have Bose–Einstein statistics, and the structure is frozen at every temperature. Anharmonicity, the long free paths of sound waves, any electrons' heat and a film's interfaces are left out.", "known_error": "It usually reads low, and it failed its check on films. For about 55 bulk oxide glasses at room temperature, it gave a median 0.8 of the measured value, and 0.65 to 1.1 for eight in ten. About a quarter of those were measured as diffusivities, which we multiplied by our own heat capacities. For 19 oxide and nitride films the median was 0.8 too, but that range was 0.5 to 1.6, and it predicted the changes between one laboratory's films no better than assuming none. In–Zn and In–Ga–Zn oxides read 0.45 to 0.75, and no oxide of Hf or Zr could be checked. Other temperatures are nearly unchecked, and the cold values can be much lower still, as Si₃N₄'s was at 100 K.", "at_300_k_w_per_m_k": 0.694, "along_x_y_and_z_at_300_k_w_per_m_k": [0.746, 0.66, 0.677], "by_temperature_w_per_m_k": {"100 K": 0.331, "150 K": 0.466, "200 K": 0.566, "250 K": 0.639, "300 K": 0.694, "400 K": 0.769, "500 K": 0.814, "600 K": 0.843}}, "dielectric_response": {"method": "Perturbation theory in r²SCAN+rVV10 by our DFT code, on a shifted 2×2×2 mesh, with the ions' part from the harmonic modes at Γ. One soft mode can dominate that part in a cell.", "known_error": "These weren't themselves checked against measurements. In 356 oxide cells both constants were a median 2% above those of a method in VASP, whose static constant erred by about 25% against measured oxides. That one was 1.6 to 1.8 times too high for five of nine films with much La or Zr, and only 0.4 to 0.6 of the four highest measured constants, those of Nb₂O₅, SrTa₂O₆, LaLuO₃ and a bismuth borate.", "electronic_dielectric_constant": 3.2, "static_dielectric_constant": 10.3, "mean_born_charges_e": {"Al": 2.85, "La": 3.95, "N": -2.3, "O": -1.97, "Si": 3.19}}, "run_times": ["r²SCAN+rVV10 relaxation, perturbation theory with a field and Allen–Feldman sums in our DFT code (99 atoms): 432 s on 16 vCPUs (AMD EPYC)."]}